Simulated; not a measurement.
{"formula": "RbNaUBr6", "space_group": "P-31c", "property": "effective masses", "method": {"name": "r²SCAN+U without spin–orbit coupling or phonons, as the bare bands' conductivity masses, averaged over each edge's carriers at 300 K", "program": "The DFT code and BoltzTraP2 26.3.1"}, "notes": ["A carrier's mass is the harmonic mean over directions.", "The distance to the next band is the least at one k-point, among the states within 0.1 eV of the edge.", "A density-of-states mass is that of one band with both spins which would hold as many carriers.", "Spin–orbit coupling splits a degenerate valence top, and can make the holes' density-of-states mass lighter.", "The moments are held in their order, which a real crystal may have lost at 300 K. Another order, even of nearly the same energy, can halve or double a heavy mass.", "Values are capped at 50 mₑ. A heavier mass is only rough, and the interpolation's noise can make it far too light.", "These masses can depend strongly on the U, and with the same U two codes differed by a quarter in one of our tests. Real carriers in such a crystal may hop as small polarons, which are left out.", "In reality an actinide's 5f bands are much changed by spin–orbit coupling and by correlation, which are left out, so the figures for any edge that is made of them are only a rough guide.", "Coordinates of k are in the reciprocal axes of the conventional cell.", "The remaining notes are on the crystal's structure and ground state.", "The ground state's moments on uranium are the spins alone, without the orbital moments that spin–orbit coupling brings. The real moments on uranium, and their order, may be quite different, or they may vanish.", "In our tests on UO₂, CeO₂ and CeF₃, the gap in r²SCAN+U was about 1 to 3 eV too narrow (against the measured gaps in Chen and Kaltsoyannis, J. Phys. Chem. C 126, 11426, 2022; Lukens et al., Chemical Science, 2023; and Itoh et al., Journal of Luminescence, 2009).", "With spin–orbit coupling a gap in r²SCAN+U is usually too narrow, so it needn't be nearer the real one than the gap without.", "r²SCAN+U can choose the wrong magnetic order, or give one to a crystal that really has none."], "caution": "Some of these results are doubtful; see the notes after them.", "values": {"electron_mass_mₑ": 36, "electron_masses_by_direction_mₑ": {"in the ab plane": 27, "along c": "over 50"}, "electron_density_of_states_mass_mₑ": 14, "effective_density_of_conduction_states_at_300_K_per_cm3": 1.3e+21, "conduction_bottom_at": "M", "distance_to_the_next_conduction_band_of_its_spin_eV": 0.0, "distance_to_the_conduction_bottom_of_the_other_spin_eV": 1.0, "hole_mass_mₑ": 24, "hole_masses_by_direction_mₑ": {"in the ab plane": 18, "along c": "over 50"}, "hole_density_of_states_mass_mₑ": 14, "effective_density_of_valence_states_at_300_K_per_cm3": 1.2e+21, "valence_top_at": "near k = (0.67, −0.33, 0.13)", "distance_to_the_next_valence_band_of_its_spin_eV": 0.0, "distance_to_the_valence_top_of_the_other_spin_eV": 0.87}, "structure": {"cell": {"a": 7.469, "c": 14.876}, "sites": [["Rb", "2b", 0, 0, 0], ["Na", "2c", "1/3", "2/3", 0.25], ["U", "2d", "2/3", "1/3", 0.25], ["Br", "12i", 0.0175, 0.3767, 0.6399]], "relaxed_in": "r²SCAN+U (U = 1 eV on uranium)", "starting_structure": "a calculated one from the Alexandria database"}, "ground_state": {"method": "r²SCAN+U", "program": "dft", "energy_above_hull_meV_per_atom": 11, "magnetic_order": "ferromagnetic", "kind_of_order_is_decided_in_this_method": false}, "notes_on_the_results": {"notes": ["Electrons, whose edge lies at M: 26.9 mₑ in the ab plane and 120 along c, with a harmonic mean of 36.3. Their density-of-states mass, that of one band with both spins which would hold as many carriers as all their valleys do, is 13.8 mₑ. At the edge's own wavevector, the next band of its spin lies 0.02 eV higher. Among the states within 0.1 eV of the edge, that vertical distance falls to zero. The other spin's edge lies about 1.00 eV higher.", "The valence band comes within 0.02 eV of its top at M too.", "Holes, whose edge lies at a point near k = (0.67, −0.33, 0.13): 17.9 mₑ in the ab plane and 77 along c, with a harmonic mean of 24.1. Their band comes within 0.02 eV of that edge at M, where the gap counts as direct. Their density-of-states mass, that of one band with both spins which would hold as many carriers as all their valleys do, is 13.5 mₑ. Two bands of one spin meet at the edge, to within 5 meV. The other spin's edge lies about 0.87 eV lower.", "The gap of these bands, 1.81 eV, is well under HSE06's, 3.16, so their edges may be other states than the real ones, or have other shapes.", "The remaining notes are on the crystal's structure and ground state.", "The magnetic order is undecided, since the lowest states are too close to rank with confidence. The spins lie 7.5 Å or more apart and hardly couple, so they would be paramagnetic at all but the lowest temperatures."], "on_the_method": {"known_error": "We have no test on magnets or on bands as narrow as its electrons' and holes', whose masses depend strongly on the functional and the U, and whose real carriers often hop as small polarons."}}, "run_times": {"this_property": ["r²SCAN+U single point with band energies, 6 runs (18 atoms, 75 k-points, spin-polarised): from 14 s (bands at 3 k-points) to 1.8 min (bands at 320 k-points) on 16 vCPUs, summing to 5.5 min.", "BoltzTraP2, band interpolation and Boltzmann transport (18 atoms, 8 bands, 66 irreducible k-points): 3 s on 4 vCPUs (Intel Xeon).", "Together these used 88 vCPU-minutes."]}}